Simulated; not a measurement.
{"formula": "SrCI", "space_group": "C2/m", "property": "refractive index and optical absorption", "method": {"name": "r²SCAN+rVV10 by independent particles, moved to HSE06's gap, without excitons, local fields, phonons or spin–orbit coupling", "program": "dft", "known_error": "In our tests on 54 crystals with direct gaps over 1.2 eV, it missed the refractive index measured below the gap by 3% on average, while Abbe numbers were about a quarter too high, and absorption near the edge was often only half the measured."}, "notes": ["Local fields would lower the index and the absorption most for light polarised perpendicular to its layers. In our tests on four layered semiconductors, that index less the one within the layers was 0.2 to 0.6 too high, so a large birefringence may be half the real one, and a small one many times too small or of the wrong sign. If p, d or f levels of I form a band edge, spin–orbit coupling mixes them, which can brighten a weak or forbidden transition, though not one that parity forbids, and can shrink the spread between polarisations.", "The onsets share the error of HSE06's gap. In our tests on 150 semiconductors to which it gave 1 to 4 eV, HSE06 missed the measured gap by 0.3 eV on average, and was up to about 1 eV too narrow in ionic ones.", "The remaining notes are on the crystal's structure and ground state.", "The gap in r²SCAN+rVV10 is typically 20 to 30% too narrow, by our tests.", "With spin–orbit coupling a gap in r²SCAN+rVV10 is usually too narrow, so it needn't be nearer the real one than the gap without."], "caution": "Some of these results are doubtful; see the notes after them.", "values": {"refractive_index_at_long_wavelengths": 1.9, "electronic_permittivity": 3.59, "refractive_index_at_589_nm": 1.95, "refractive_index_at_589_nm_by_polarisation": {"at 33° from a": 1.89, "at 34° from c": 1.93, "along b": 2.03}, "birefringence_at_long_wavelengths": 0.124, "birefringence_at_589_nm": 0.14, "abbe_number": 23, "onset_of_direct_absorption_at_1_per_μm_eV": 4.05, "onset_above_band_gap_eV": 0.33, "onset_of_direct_absorption_at_10_per_μm_eV": 4.27, "direct_absorption_at_589_nm_per_μm": 0, "efficiency_of_an_ideal_solar_cell_0.5_μm_thick_by_direct_absorption_percent": 0.0}, "structure": {"cell": {"a": 7.36, "b": 5.025, "c": 10.23, "beta": 89.02}, "sites": [["Sr", "4i", 0.1725, 0, 0.1568], ["C", "4g", 0, 0.3754, 0], ["I", "4i", 0.1957, 0, 0.6636]], "relaxed_in": "r²SCAN+rVV10", "starting_structure": "a calculated one from the Alexandria database"}, "ground_state": {"method": "r²SCAN+rVV10", "program": "dft", "energy_above_hull_meV_per_atom": 59, "magnetic_order": "none"}, "notes_on_the_results": {"notes": ["Every transition is moved up by 0.71 eV, which makes the least direct gap 3.92 eV, as in HSE06. The band gap in HSE06 is 3.72 eV, and without phonons nothing is absorbed between the two.", "The transition across r²SCAN+rVV10's least direct gap, at Γ, is weak: its Kane energy 2|p|²/m is 0.18 eV, as a mean over polarisations. The first transition at that point whose mean Kane energy is 1 eV or more lies 1.36 eV higher.", "Some polarisation reaches 1 per μm at 3.96 eV, and at 4.17 eV all of them do, a spread of 0.21 eV. The first polarisation lies along b and the last at 21° from c, 90° apart.", "Up to 11 eV, the mean ε₂, smoothed by 0.1 eV, has peaks of 1.3 at 4.5 eV, 5.6 at 7.2 eV and 5.7 at 9.2 eV.", "Spin–orbit coupling, which is left out, narrows the least direct gap by 0.25 eV, and may move the onsets by as much."]}, "run_times": {"this_property": ["HSE06 single point with band energies (6 atoms, 30 k-points, bands at 3 k-points): 8 s on 16 vCPUs (Intel Xeon).", "r²SCAN+rVV10 single point with independent-particle optics (6 atoms, 96 k-points, 48-point k-mesh for the optics, 75 bands, k·p interpolation between the k-points): 55 s on 4 vCPUs (Intel Xeon).", "r²SCAN+rVV10 single point with independent-particle optics (6 atoms, 96 k-points, 1 k-point for the optics, 25 empty bands): 29 s on 4 vCPUs (Intel Xeon).", "Together these used 7.7 vCPU-minutes."]}}